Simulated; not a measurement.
{"formula": "YBi2", "space_group": "I4/mcm", "property": "plasma frequency and Fermi velocity", "method": {"name": "r²SCAN+rVV10", "program": "The DFT code and BoltzTraP2 26.3.1", "known_error": "In our tests on 28 metals, its plasma frequencies missed the measured ones by 13% in the median and were mostly too high, most of all in the magnets Fe and FeSn, at 1.7 and 2.6 times the measured."}, "notes": ["BoltzTraP2 interpolated the bands from 726 irreducible k-points. The sums over the Fermi surface are at 300 K, without spin–orbit coupling. The plasma frequency is Drude's, unscreened. All electrons are taken to have one mean free path λ, which isn't calculated. Correlations that make electrons heavier are left out."], "values": {"plasma_frequency_eV": 5.18, "rms_fermi_velocity_1e5_m_per_s": 9.42, "resistivity_times_mean_free_path_1e-16_ohm_m2": 18.2, "lowest_plasma_frequency_eV": 1.08, "highest_plasma_frequency_eV": 6.3, "resistivity_times_mean_free_path_along_best_axis_1e-16_ohm_m2": 12.3, "resistivity_times_mean_free_path_along_worst_axis_1e-16_ohm_m2": 388}, "structure": {"cell": {"a": 6.616, "c": 8.554}, "sites": [["Y", "4a", 0, 0, 0.25], ["Bi", "8h", 0.1677, 0.6677, 0]], "relaxed_in": "r²SCAN+rVV10", "starting_structure": "a calculated one from the Alexandria database"}, "ground_state": {"method": "r²SCAN+rVV10", "program": "dft", "energy_above_hull_meV_per_atom": 112, "magnetic_order": "none"}, "notes_on_the_results": {"notes": ["The plasma frequency is 6.30 eV in the ab plane and 1.08 along c, with a root mean square of 5.18. On their own k-mesh, these sums have 0.36 states per eV and atom at the Fermi level.", "The resistivity times λ is 12.3 × 10⁻¹⁶ Ω m² in the ab plane and 388 along c, with a harmonic mean of 18.2.", "The remaining notes are on the crystal's structure and ground state.", "Another structure of this formula, one from Alexandria in space group Pnma, lies 32 meV per atom below the crystal.", "Spin–orbit coupling takes the ground state's density of states at the Fermi level from 0.39 to 0.49 per eV per atom."]}, "run_times": {"this_property": ["r²SCAN+rVV10 single point with band energies, 2 runs (6 atoms, 6×6×6 k-mesh): 9 s (bands at 46 k-points) and 19 s (bands at 114 k-points) on 4 vCPUs (Intel Xeon).", "r²SCAN+rVV10 single point with band energies, 5 runs (6 atoms, 6×6×6 k-mesh): from 6 s (bands at 320 k-points) to 19 s (bands at 726 k-points) on 16 vCPUs, summing to 56 s.", "BoltzTraP2, band interpolation and Boltzmann transport, 4 runs (6 atoms, 3 bands): from 9 s (46 irreducible k-points) to 17 s (268 irreducible k-points) on 4 vCPUs (AMD EPYC), summing to 49 s.", "Together these used 20 vCPU-minutes."]}}